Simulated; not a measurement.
{"formula": "MgCd4Te5", "space_group": "R3m", "property": "orbital make-up of the electronic states", "method": {"name": "r²SCAN+rVV10, with Löwdin's projections of the states", "program": "our DFT code", "known_error": "In our tests on 61 crystals, our DFT code and VASP agreed within 0.05 eV on a centre and 1 point on a share nine times in ten, but another choice of orbitals often changes a share by 10 to 60% of itself, and typically moves a centre by 0.1 eV, or by 0.3 for an early metal's d and 0.7 for a metal's p."}, "notes": ["Our DFT code projects the states on free atoms' orbitals, made orthogonal by Löwdin's method, and our own script averages over energy, so counts and shares are approximate.", "A shell's centre is the mean energy of the middle 80% of its filled states, over all its element's atoms, and its marks are the means around their 10% and 90% points. Its count includes its share of the bonds, so a formally empty shell has one too.", "In our tests against measurement (in arXiv:1505.05245 and arXiv:2007.11150), r²SCAN put the d states of Zn and Cd 1.6 to 3.2 eV too high.", "Energies are from the valence-band top, and states are counted down to −17 eV. A shell may have gaps between its marks, so its centre is a mean and needn't be a level. Weight in a distant band can pull a mark far out, and the centre too.", "The shares of the highest filled and the lowest empty state are means over any states that are degenerate with them. Those within 0.3 eV can differ, since a flatter band nearby can outweigh that state.", "These states are calculated without spin–orbit coupling, which would split Te 5p.", "The remaining notes are on the crystal's structure and ground state.", "The gap in r²SCAN+rVV10 is typically 20 to 30% too narrow, by our tests.", "With spin–orbit coupling a gap in r²SCAN+rVV10 is usually too narrow, so it needn't be nearer the real one than the gap without."], "caution": "Some of these results are doubtful; see the notes after them.", "structure": {"cell": {"a": 4.601, "c": 56.291}, "sites": [["Mg", "3a", 0, 0, 0], ["Cd", "3a", 0, 0, 0.1998], ["Cd", "3a", 0, 0, 0.399], ["Cd", "3a", 0, 0, 0.6001], ["Cd", "3a", 0, 0, 0.7994], ["Te", "3a", 0, 0, 0.1496], ["Te", "3a", 0, 0, 0.3487], ["Te", "3a", 0, 0, 0.55], ["Te", "3a", 0, 0, 0.7493], ["Te", "3a", 0, 0, 0.9505]], "relaxed_in": "r²SCAN+rVV10", "starting_structure": "a calculated one from the Alexandria database"}, "values": {"filled_shells": {"Cd 4d": {"electrons_per_atom": 10.0, "centre_eV": -8.25, "lower_mark_eV": -8.4, "upper_mark_eV": -7.9}, "Te 5s": {"electrons_per_atom": 1.9, "centre_eV": -10.7, "lower_mark_eV": -11.1, "upper_mark_eV": -7.8}, "Te 5p": {"electrons_per_atom": 5.1, "centre_eV": -1.94, "lower_mark_eV": -4.0, "upper_mark_eV": -0.7}}, "shares_within_0.3_eV_of_the_valence_band_top_percent": {"Te 5p": 93, "Cd 4d": 4, "the rest": 3}, "shares_within_0.3_eV_of_the_conduction_band_bottom_percent": {"Te 5s": 24, "Te 5p": 11, "the rest": 65}, "shares_of_the_highest_filled_state_percent": {"Te 5p": 94, "Cd 4d": 4, "the rest": 2}, "shares_of_the_lowest_empty_state_percent": {"Te 5s": 27, "Te 5p": 3, "the rest": 70}}, "ground_state": {"method": "r²SCAN+rVV10", "program": "our DFT code", "energy_above_hull_meV_per_atom": 1, "magnetic_order": "none"}, "notes_on_the_results": {"notes": ["The rest of the states lies in shells that aren't named, such as most elements' outer s, or in no orbital, as between the atoms. At the conduction-band bottom it is so large that the named shells are a poor description. Most metals' empty p shells aren't projected on, so their neighbours' counts and shares take in part of that weight."]}, "run_times": {"this_property": ["Our DFT code, r²SCAN+rVV10 single point with density of states (10 atoms, 7×7×7 k-mesh, 14×14×14 k-mesh for the density of states): 2.5 min on 16 vCPUs (Intel Xeon)."]}}